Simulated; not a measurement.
{"formula": "Lu3Cu4Si4", "space_group": "Immm", "property": "optical response and colour of a metal", "method": {"name": "r²SCAN", "program": "dft", "known_error": "In our tests on 21 metals, its reflectance near 633 nm missed the measured one by 4 percentage points in the median, but by 19 to 28 in copper, TiN and AuAl₂, and in an earlier test by 38 in VN."}, "notes": ["The spectrum is that of independent particles, without local fields or spin–orbit coupling. The free electrons' damping isn't calculated, but taken as 0.1 eV. The transitions between bands are smeared by 0.1 eV, and their lifetimes, which would smooth peaks and dips, are left out.", "A reflectance is a flat surface's at normal incidence, and the colour is that of its mirror reflection in daylight. They and ε are means over polarisations. The film is free-standing and has that mean ε, and the sunlight is AM1.5G. The sphere is far smaller than the wavelength, and a value for a range is a mean over photon energy. The dip is the lowest clear local minimum from 390 to 750 nm, and its place is only rough.", "r²SCAN puts the filled d bands of Cu too high, so any transitions from them begin too low, in a true metal by some tenths of an eV.", "The lowest plasmon is taken as the first energy at which ε₁ rises through zero with an ε₂ under 2, or under 5 if that zero is sharp. The strongest peak of energy loss can lie far higher. Over 8 eV ε₁ often grazes zero, so the plasmon can be many eV wide, and another zero could have counted. Its energy hasn't been tested against measurement."], "structure": {"cell": {"a": 4.036, "b": 6.45, "c": 13.369}, "sites": [["Lu", "2a", 0, 0, 0], ["Lu", "4j", 0.5, 0, 0.3716], ["Cu", "8l", 0, 0.3081, 0.3297], ["Si", "4h", 0, 0.1866, 0.5], ["Si", "4i", 0, 0, 0.2165]], "relaxed_in": "r²SCAN", "starting_structure": "a calculated one from the Materials Project"}, "values": {"unscreened_plasma_energy_of_free_electrons_eV": 3.31, "least_unscreened_plasma_energy_over_polarisations_eV": 2.55, "polarisation_of_plasmon_and_onset": "along a", "lowest_plasmon_eV": 16.59, "interband_onset_eV": null, "reflectance_percent": {"450 nm": 48, "550 nm": 47, "633 nm": 50, "650 nm": 50}, "permittivity_at_633_nm": {"ε1": 8.1, "ε2": 21}, "dip_in_reflectance": {"wavelength_nm": 520, "reflectance_percent": 46}, "interband_ε2": {"0.5 eV": 41, "0.75 eV": 20, "1 eV": 17, "1.25 eV": 15, "1.5 eV": 15, "2 eV": 21, "3 eV": 16, "5 eV": 9.4}, "colour_CIELAB": {"L*": 75, "a*": 3, "b*": 1, "C*": 3}, "sunlight_absorbed_by_an_opaque_piece_percent": 50, "daylight_through_a_10_nm_film_percent": 24, "width_of_hyperbolic_range_eV": 0.0, "absorption_of_a_small_sphere_in_water_um2_per_um3": {"400 to 700 nm": 12, "700 to 1350 nm": 5.2}, "mean_interband_ε2_from_800_to_2500_nm": 20}, "ground_state": {"method": "r²SCAN", "program": "dft", "energy_above_hull_meV_per_atom": 0, "magnetic_order": "none"}, "notes_on_the_results": {"notes": ["The free electrons' plasma energy is 3.31 eV (4.1 along a, 3.1 along b and 2.5 along c). The plasmon is given for light polarised along a, where the crystal conducts best. That polarisation's ε₁ first rises through zero at 1.22 eV, but with an ε₂ of 14 that is too damped to count as a plasmon. The lowest zero that is sharp, or has little loss, is the plasmon at 16.59 eV.", "Up to 8 eV, the mean ε₂ of the transitions between bands has a local peak of 22 at 1.8 eV. For light polarised along a, the ε₂ of the transitions between bands is already over 1 at 0.3 eV, the lowest energy that is looked at, so no onset is given. A clear window, in which it stays under 1 just above the plasmon, is looked for only where the plasmon lies under 5 eV.", "At 633 nm, depending on the polarisation, it reflects 49% along a, 49% along b and 52% along c, a contrast of 3 points.", "Between 0.5 and 5 eV, a small sphere of it in water absorbs with its most prominent peak at 1.32 eV, where its cross-section for each volume is 5.9 μm² per μm³ and ε is 2.3 + 12i for the polarisation that absorbs most. By 5 eV that cross-section has risen further, to 55. The sphere's plasmon needs ε₁ near −3.5 and a small ε₂.", "From 0.45 eV to 1.22 eV, ε₁ is negative for one polarisation and positive for another, and that is the widest of several such stretches. But to count as hyperbolic it has to be larger in size than ε₂ in both, and no such range is 0.05 eV wide. Within that stretch it comes nearest at 0.82 eV, where ε is −14 + 23i along a, 0.30 + 20i along b and 11 + 19i along c."]}, "run_times": {"this_property": ["r²SCAN single point with independent-particle optics (11 atoms, 432 k-points, 68 empty bands): 71 min on 4 vCPUs (Intel Xeon Platinum 8488C)."]}}